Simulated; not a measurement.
{"formula": "CsFeAlF6", "space_group": "Pnma", "property": "electric field gradients and quadrupole couplings", "method": {"name": "r²SCAN+U (U = 2.5 eV on Fe)", "program": "dft", "known_error": "In our tests on 74 crystals, none a known magnet or with a U, 83 quadrupole couplings lay typically 10% from the measured ones, but small ones can be far off, and in four salts with nearly degenerate d orbitals Fe's Mössbauer splittings were mostly 1.6 to 3 times too large."}, "notes": ["The gradients are for atoms at rest. Vzz is the tensor's principal value of largest size. A coupling is the size of eQVzz/h, for the isotope's tabulated quadrupole moment Q (Stone, IAEA, INDC(NDS)-0833, 2021). A site's number counts its element's sites in the structure's order.", "The gradients are those of the magnetic state, whose order, uneven filling of the orbitals or slight distortion can give a site a gradient or an asymmetry that the structure's symmetry forbids. Where it makes a site's atoms differ, the largest is given. An NQR line leaves out the hyperfine field of that order, which would split it.", "The remaining notes are on the crystal's structure and ground state.", "In our tests on five chlorides and bromides, the gap in r²SCAN with a U was up to 1.5 eV too narrow. We have tested no fluoride, whose gap may be several eV too narrow.", "r²SCAN+U can choose the wrong magnetic order, or give one to a crystal that really has none."], "caution": "The crystal's structure or ground state is in some doubt; see the notes after the results.", "values": {"sites": {"Cs": {"Vzz_1e21_V_per_m2": 1.19, "asymmetry": 0.35, "isotope": "133Cs", "quadrupole_coupling_size_MHz": 0.099, "highest_NQR_line_MHz": 0.021}, "Fe": {"Vzz_1e21_V_per_m2": 17.3, "asymmetry": 0.23}, "Al": {"Vzz_1e21_V_per_m2": 1.52, "asymmetry": 0.12, "Vzz_axis": "towards a neighbouring F", "isotope": "27Al", "quadrupole_coupling_size_MHz": 5.39, "highest_NQR_line_MHz": 1.61}, "F1": {"Vzz_1e21_V_per_m2": 10.4, "asymmetry": 0.13}, "F2": {"Vzz_1e21_V_per_m2": 6.25, "asymmetry": 0.46}, "F3": {"Vzz_1e21_V_per_m2": 7.31, "asymmetry": 0.4}, "F4": {"Vzz_1e21_V_per_m2": 7.53, "asymmetry": 0.31}}}, "structure": {"cell": {"a": 7.21, "b": 7.147, "c": 10.196}, "sites": [["Cs", "4c", 0.0168, 0.25, 0.367], ["Fe", "4c", 0.2288, 0.25, 0.7402], ["Al", "4a", 0, 0, 0], ["F", "4c", 0.0278, 0.25, 0.0348], ["F", "4c", 0.4701, 0.25, 0.8351], ["F", "8d", 0.1455, 0.0202, 0.8581], ["F", "8d", 0.2013, 0.5451, 0.0992]], "relaxed_in": "r²SCAN+U (U = 2.5 eV on Fe)", "starting_structure": "a guess, made by putting other elements into another crystal's structure, and relaxing or resizing it with learned potentials"}, "ground_state": {"method": "r²SCAN+U", "program": "dft", "energy_above_hull_meV_per_atom": 0, "magnetic_order": "antiferromagnetic"}, "notes_on_the_results": {"notes": ["Among the atoms of Al, Vzz lies along 4 different directions.", "By Löwdin's projections, Al's p orbital along the axis of Vzz holds 0.37 electrons, and the two across it 0.38 each on average. These counts move charge from anions to cations, so they compare only between sites with like neighbours, and to about 0.03 electron. In our tests an imbalance of under 0.2 electron followed the gradient poorly.", "The remaining notes are on the crystal's structure and ground state.", "The electrons with a U may settle in several states, and this is the lowest that a search found in this cell."]}, "run_times": {"this_property": ["r²SCAN+U single point with electric field gradients (36 atoms, 90 k-points, spin-polarised): 2.5 min on 16 vCPUs (Intel Xeon).", "r²SCAN+U single point (36 atoms, 90 k-points, spin-polarised): 2.6 min on 16 vCPUs (Intel Xeon).", "Together these used 81 vCPU-minutes."]}}